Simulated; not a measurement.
{"formula": "Gd2Au2Sn", "space_group": "P4/mbm", "property": "altermagnetism and spin splitting", "method": {"name": "r²SCAN", "program": "dft", "known_error": "Its classing of a given order agreed with a second analysis for all 137 antiferromagnets in our tests, so it is as sure as the calculated order and structure."}, "notes": ["The values leave out spin–orbit coupling.", "The remaining notes are on the crystal's structure and ground state.", "r²SCAN can choose the wrong magnetic order in a metal."], "caution": "The crystal's structure or ground state is in some doubt; see the notes after the results.", "structure": {"cell": {"a": 7.917, "c": 3.83}, "sites": [["Gd", "4g", 0.1717, 0.6717, 0], ["Au", "4h", 0.3736, 0.8736, 0.5], ["Sn", "2b", 0, 0, 0.5]], "relaxed_in": "r²SCAN", "starting_structure": "a calculated one from the Materials Project"}, "values": {"is_altermagnet": false, "largest_spin_moment_within_a_sphere_μB": 7.09, "best_other_order_less_best_altermagnet_meV_per_magnetic_atom": -17}, "ground_state": {"method": "r²SCAN", "program": "dft", "energy_above_hull_meV_per_atom": 35, "magnetic_order": "antiferromagnetic"}, "notes_on_the_results": {"notes": ["In the calculated order, spins are opposed in all of the Gd–Gd pairs at 3.83 Å and in half at 4.15 Å. The real crystal's pattern can be another.", "It isn't an altermagnet, since a translation takes one spin's atoms to the other's, which makes the two spins' bands the same at every k-point. Of the orders that were searched, the best altermagnet lies 17 meV per Gd higher. That compares the best order of each sort on the structure and k-points of the search's rougher runs, and so leaves out what each gains by relaxing.", "The remaining notes are on the crystal's structure and ground state.", "In its magnetic order, a distortion shifts atoms by up to 0.01 Å, which is averaged out in the structure that is given."]}}